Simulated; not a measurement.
{"formula": "CsLaCdTe3", "space_group": "Cmcm", "property": "lattice thermal conductivity", "of": {"temperature_K": 300}, "method": {"name": "the phonons' Boltzmann equation with three-phonon, four-phonon and isotope scattering, and wave-like tunnelling between branches, on forces from r²SCAN+rVV10", "program": "The DFT code, phono3py 4.13 and FourPhonon 1.3, with our own scripts for the force constants", "known_error": "In our test of r²SCAN near 300 K on 44 crystals that are bonded in three dimensions, it lay typically 13% above single crystals' measured values and 50% above polycrystals', and one in ten was off by a factor of 2."}, "notes": ["The conductivity is a mean over directions, for the perfect lattice as it is at 0 K, whether or not that survives to this temperature.", "The force constants were fitted to the forces in 118 randomly displaced supercells, with Born charges found by perturbation theory with r²SCAN.", "The strongest bonds set the cubic forces' share, which says little of a loosely held atom.", "The carriers' medians are weighted by the heat that each mode carries, and that of the free path needn't be the product of the other two. These medians follow whichever modes still carry the heat, so more scattering can raise them.", "The carriers' speed along a direction is only its part that way, and the figures that name no direction are of the mean.", "Branches are counted from the lowest at each wavevector.", "The phonons' mesh has 750 wavevectors, and a listed mode's share of the heat is that of all its equivalent wavevectors together. The modes nearest Γ also stand for the longer waves that the mesh misses, so their shares, and those of the lowest frequencies, depend on the mesh.", "Tunnelling between branches is in the conductivity, and is left out of the shares of the heat and of the medians.", "An element's sites are numbered in the order in which the structure lists them.", "Wavevectors q are in the reciprocal axes of the conventional cell. After ≡ comes the shortest equivalent one.", "The values leave out spin–orbit coupling.", "The remaining notes are on the crystal's structure and ground state.", "The gap in r²SCAN+rVV10 is typically 20 to 30% too narrow, by our tests.", "With spin–orbit coupling a gap in r²SCAN+rVV10 is usually too narrow, so it needn't be nearer the real one than the gap without."], "values": {"conductivity_W_per_m_K": 0.85, "conductivity_by_axis_W_per_m_K": {"a": 1.3, "b": 0.38, "c": 0.84}, "isotopically_pure_conductivity_W_per_m_K": 0.86, "conductivity_in_100_nm_grains_W_per_m_K": 0.7, "conductivity_by_axis_within_one_100_nm_grain_W_per_m_K": {"a": 1.1, "b": 0.31, "c": 0.73}, "frequency_below_which_heat_is_carried_in_100_nm_grains_cm-1": {"50%": 32, "90%": 98}, "percent_of_heat_by_the_lowest_three_branches_in_100_nm_grains": 47, "lattice_thermal_diffusivity_mm2_per_s": 0.83, "isochoric_heat_capacity_MJ_per_m3_K": 1.03, "heat_carriers": {"median_free_path_nm": 14, "median_speed_km_per_s": 1.2, "median_lifetime_ps": 11, "percent_of_heat_capacity_that_carries_half_the_heat": 2.5}, "heat_carriers_along_the_best_direction": {"median_speed_km_per_s": 1.1, "median_lifetime_ps": 12, "percent_of_heat_capacity_that_carries_half_the_heat": 1.4}, "heat_carriers_along_the_worst_direction": {"median_speed_km_per_s": 0.75, "median_lifetime_ps": 14, "percent_of_heat_capacity_that_carries_half_the_heat": 0.61}, "frequency_below_which_heat_is_carried_cm-1": {"50%": 29, "90%": 83}, "percent_of_heat_by_frequency_cm-1": {"0 to 20": 29, "20 to 40": 40, "40 to 60": 13, "60 to 80": 7, "80 to 100": 4, "100 to 120": 1, "120 to 140": 4, "over 140": 3}, "percent_of_heat_by_branch": {"1": 18, "2": 18, "3": 18, "4": 9, "5": 7, "6": 2, "7 to 36": 28}, "modes_that_carry_the_most_heat": [{"branch": 3, "at": "q = (1/15, 0, 0)", "equivalent_wavevectors": 2, "frequency_cm-1": 14, "speed_km_per_s": 2.8, "lifetime_ps": 100, "percent_of_heat": 4.5}, {"branch": 2, "at": "q = (1/15, 0, 1/5)", "equivalent_wavevectors": 4, "frequency_cm-1": 13, "speed_km_per_s": 1.7, "lifetime_ps": 64, "percent_of_heat": 1.9}, {"branch": 3, "at": "q = (0, 1/5, 0)", "equivalent_wavevectors": 2, "frequency_cm-1": 8, "speed_km_per_s": 2.0, "lifetime_ps": 72, "percent_of_heat": 1.3}, {"branch": 3, "at": "q = (1/15, 1/5, 0)", "equivalent_wavevectors": 4, "frequency_cm-1": 17, "speed_km_per_s": 2.7, "lifetime_ps": 20, "percent_of_heat": 1.3}, {"branch": 4, "at": "q = (2/15, 1/5, 1/5)", "equivalent_wavevectors": 8, "frequency_cm-1": 32, "speed_km_per_s": 2.4, "lifetime_ps": 15, "percent_of_heat": 1.2}, {"branch": 2, "at": "q = (1/15, 1/5, 1/5)", "equivalent_wavevectors": 8, "frequency_cm-1": 15, "speed_km_per_s": 1.6, "lifetime_ps": 26, "percent_of_heat": 1.1}, {"branch": 2, "at": "q = (1/15, 0, 0)", "equivalent_wavevectors": 2, "frequency_cm-1": 8, "speed_km_per_s": 1.7, "lifetime_ps": 69, "percent_of_heat": 1.1}, {"branch": 1, "at": "q = (1/15, 1/5, 0)", "equivalent_wavevectors": 4, "frequency_cm-1": 8, "speed_km_per_s": 1.3, "lifetime_ps": 69, "percent_of_heat": 1.1}], "heat_capacity_weighted_anharmonic_linewidth_percent_of_frequency": 2.5, "cubic_forces_at_classical_thermal_displacements_percent_of_harmonic": 22, "four_phonon_percent_of_heat_carrying_phonons_scattering": 14, "tunnelling_percent_of_conductivity": 9}, "structure": {"cell": {"a": 4.661, "b": 16.607, "c": 12.196}, "sites": [["Cs", "4c", 0, 0.2535, 0.25], ["La", "4a", 0, 0, 0], ["Cd", "4c", 0, 0.5397, 0.25], ["Te", "4c", 0, 0.9351, 0.25], ["Te", "8f", 0, 0.3706, 0.5549]], "relaxed_in": "r²SCAN+rVV10", "starting_structure": "a measured one from the Crystallography Open Database"}, "ground_state": {"method": "r²SCAN+rVV10", "program": "dft", "energy_above_hull_meV_per_atom": 0, "magnetic_order": "none"}, "notes_on_the_results": {"notes": ["The conductivity would be 17% higher without four-phonon scattering, and 1% lower in the relaxation-time approximation.", "Our own correction for the longest sound waves, which phono3py's mesh samples poorly, gives 8% of the conductivity.", "The grains' walls are taken to scatter every phonon. The conductivity in grains includes 0.08 W/(m K) of tunnelling, which was calculated again with the walls' scattering added to the modes' widths. The values by axis within one grain include tunnelling.", "Tunnelling isn't calculated again for the mean values without four-phonon scattering and with one isotope of each element, but is held at 0.07 W/(m K).", "By the fitted force constants, the lowest optical mode at Γ is 24 cm⁻¹, with 45% of its kinetic energy on Te (32% on Te2 and 13% on Te1), 27% on Cs and 27% on La; and the lowest mode of the waves that double the cell, at the zone-boundary point q = (1, 0, 0) ≡ (0, 1, 0), is 13 cm⁻¹, moving the atoms mostly along c, with 51% of its kinetic energy on Te (35% on Te2 and 16% on Te1), 20% on La, 16% on Cs and 13% on Cd. Under 40 cm⁻¹ the fit can be off by tens of cm⁻¹, and can hide a weak instability. A mode can be low because its atoms are heavy, so these shares needn't show which atom is held most loosely.", "A separate calculation of its harmonic spectrum, by frozen waves, found no imaginary mode at its own wavevectors."]}, "run_times": {"this_property": ["Drawing of randomly displaced supercells: 2 s on 4 vCPUs (AMD EPYC).", "r²SCAN+rVV10 single point, 122 runs: from 13 s (36 atoms, 8 k-points) to 49 s (60 atoms, 2×2×2 k-mesh) on 16 vCPUs (AMD EPYC), summing to 45 min.", "r²SCAN DFPT permittivity and Born charges with their ground state (12 atoms, 48 k-points, further k-points of its own for the field's response): 75 s on 16 vCPUs (AMD EPYC).", "phono3py and FourPhonon, phonon Boltzmann transport with three-phonon scattering and randomly sampled four-phonon processes, after a fit of force constants to given forces (12 atoms, 750 three-phonon q-points): 12 min on 16 vCPUs (Intel Xeon).", "Together these used 16 vCPU-hours."]}}